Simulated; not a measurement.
{"formula": "Rb3LiMn2Br8", "space_group": "P-3m1", "property": "effective masses", "method": {"name": "r²SCAN+U+rVV10 without spin–orbit coupling or phonons, as the bare bands' conductivity masses, averaged over each edge's carriers at 300 K", "program": "The DFT code and BoltzTraP2 26.3.1", "known_error": "We have no test on magnets, whose masses depend strongly on the functional and the U."}, "notes": ["A carrier's mass is the harmonic mean over directions.", "The distance to the next band is the least at one k-point, among the states within 0.1 eV of the edge.", "The masses are averaged over magnetic domains.", "The moments are held in their order, which a real crystal may have lost at 300 K. Another order, even of nearly the same energy, can halve or double a heavy mass.", "These masses can depend strongly on the U, and with the same U two codes differed by a quarter in one of our tests. Real carriers in such a crystal may hop as small polarons, which are left out.", "The remaining notes are on the crystal's structure and ground state.", "In our tests on five chlorides and bromides, the gap in r²SCAN with a U was up to 1.5 eV too narrow.", "r²SCAN+U+rVV10 can choose the wrong magnetic order, or give one to a crystal that really has none."], "values": {"electron_mass_mₑ": 0.57, "electron_masses_by_direction_mₑ": {"in the ab plane": 0.59, "along c": 0.54}, "electron_density_of_states_mass_mₑ": 0.53, "effective_density_of_conduction_states_at_300_K_per_cm3": 9.6e+18, "distance_to_the_next_conduction_band_of_its_spin_eV": 0.24, "hole_mass_mₑ": 1.8, "hole_masses_by_direction_mₑ": {"in the ab plane": 1.3, "along c": 12}, "hole_density_of_states_mass_mₑ": 3.6, "effective_density_of_valence_states_at_300_K_per_cm3": 1.7e+20, "distance_to_the_next_valence_band_of_its_spin_eV": 0.0}, "structure": {"cell": {"a": 7.506, "c": 9.573}, "sites": [["Rb", "1a", 0, 0, 0], ["Rb", "2d", "1/3", "2/3", 0.3897], ["Li", "1b", 0, 0, 0.5], ["Mn", "2d", "1/3", "2/3", 0.7959], ["Br", "2d", "1/3", "2/3", 0.0506], ["Br", "6i", 0.1606, 0.8394, 0.6793]], "relaxed_in": "r²SCAN+U+rVV10 (U = 1.7 eV on Mn)", "starting_structure": "a calculated one from the Alexandria database"}, "ground_state": {"method": "r²SCAN+U+rVV10", "program": "dft", "energy_above_hull_meV_per_atom": 56, "magnetic_order": "antiferromagnetic"}, "notes_on_the_results": {"notes": ["The magnetic cell is twice as large as the crystal's primitive cell. That folds the bands, so the next band can be the same one, brought from another wavevector."]}, "run_times": {"this_property": ["r²SCAN+U+rVV10 single point with band energies, 5 runs (28 atoms, 72 k-points, spin-polarised): from 86 s (bands at 25 k-points) to 5.7 min (bands at 320 k-points) on 16 vCPUs (Intel Xeon), summing to 19 min.", "BoltzTraP2, band interpolation and Boltzmann transport (28 atoms, 26 bands, 417 irreducible k-points): 7 s on 4 vCPUs (Intel Xeon).", "Together these used 5.0 vCPU-hours."]}}